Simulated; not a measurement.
{"formula": "Rb2Cu2TiS4", "space_group": "P4_2/mcm", "property": "the gap, split-off energies, and Rashba and valley splittings of an insulator", "method": {"name": "a study of the band edges with spin–orbit coupling, starting from the crystal as relaxed in r²SCAN", "program": "dft", "settings": {"functional": "r2SCAN"}, "run_in": "r²SCAN with spin–orbit coupling", "as_run": ["The DFT code calculated the crystal again in r²SCAN with spin–orbit coupling, self-consistently and with no atom moved."], "in_general": "The DFT code finds the band edges self-consistently with spin–orbit coupling, on the ground state's structure. A Rashba or other linear coefficient is half the slope at which the spins' branches part, from where time reversal joins them. In r²SCAN, split-off energies lie typically 5% under the measurements in Carrier and Wei (arXiv:cond-mat/0403409). One giant Rashba splitting matches Sakano's photoemission (arXiv:1205.3005). The gaps are too narrow. The DFT code gives the levels and spins. Our own scripts take their differences and slopes, and take the crystal field out of a split-off energy by Hopfield's model."}, "notes": ["The DFT code calculated the crystal again in r²SCAN with spin–orbit coupling, self-consistently and with no atom moved.", "The crystal has an inversion, which with time reversal keeps every level twofold, so no band's spins are split."], "structure": {"cell": {"a": 5.591, "c": 13.294}, "sites": [["Rb", "4i", 0.2611, 0.2611, 0], ["Cu", "4e", 0, 0.5, 0.25], ["Ti", "2b", 0, 0, 0.25], ["S", "8o", 0.2387, 0.2387, 0.3454]], "relaxed_in": "r²SCAN", "starting_structure": "a measured one from the Crystallography Open Database"}, "values": {"band_gap_with_spin–orbit_coupling_in_r²SCAN_in_eV": 1.84, "split-off_energy_of_the_valence_edge_in_r²SCAN_in_eV": null, "spin_splitting_at_the_valence_edge_in_r²SCAN_in_meV": 0, "linear_coefficient_of_the_valence_edge's_spin_splitting_in_r²SCAN_in_eV_Å": 0, "share_of_Rashba's_pattern_in_the_valence_edge's_spins_in_r²SCAN_in_%": 0, "share_of_the_valence_edge's_spins_on_one_axis_in_r²SCAN_in_%": null, "overall_share_of_the_valence_edge's_spins_on_one_axis_in_r²SCAN_in_%": null, "split-off_energy_of_the_conduction_edge_in_r²SCAN_in_eV": null, "spin_splitting_at_the_conduction_edge_in_r²SCAN_in_meV": 0, "linear_coefficient_of_the_conduction_edge's_spin_splitting_in_r²SCAN_in_eV_Å": 0, "share_of_Rashba's_pattern_in_the_conduction_edge's_spins_in_r²SCAN_in_%": 0, "share_of_the_conduction_edge's_spins_on_one_axis_in_r²SCAN_in_%": null, "overall_share_of_the_conduction_edge's_spins_on_one_axis_in_r²SCAN_in_%": null, "valley_splitting_of_the_valence_edge_in_r²SCAN_in_meV": 0}, "notes_on_the_results": {"notes": ["Band gap with the coupling: 1.84 eV, indirect, from M to Γ, against 1.85 eV without it.", "Without the coupling, neither edge is a threefold level that lies clear of the other bands, so no split-off energy is given."]}, "run_times": {"this_calculation": ["r²SCAN+SOC single point with band energies (18 atoms, 32 k-points, with a search for the band edges over many further k-points): 12 s on 16 vCPUs (AMD EPYC)."]}}